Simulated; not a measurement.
{"formula": "AuIn7", "space_group": "Fm-3m", "property": "electric field gradients and quadrupole couplings", "method": {"name": "r²SCAN", "program": "dft", "known_error": "In our tests on 74 crystals, 83 quadrupole couplings of various elements lay typically 10% from the measured ones, and within 25% four times in five, though small ones can be far off."}, "notes": ["The gradients are for atoms at rest. Vzz is the tensor's principal value of largest size. A coupling is the size of eQVzz/h, for the isotope's tabulated quadrupole moment Q (Stone, IAEA, INDC(NDS)-0833, 2021). A site's number counts its element's sites in the structure's order.", "Spin–orbit coupling is left out, which can move the gradients at and beside Au and In. In our tests it moved some heavy elements' by next to nothing, and Bi's in Bi₂Se₃ by over half."], "caution": "Some of these results are doubtful; see the notes after them.", "values": {"sites": {"Au": {"Vzz_1e21_V_per_m2": 0.0}, "In1": {"Vzz_1e21_V_per_m2": 0.0}, "In2": {"Vzz_1e21_V_per_m2": 2.35, "asymmetry": 0.08, "Vzz_axis": "along ⟨110⟩ (towards a neighbouring Au)", "isotope": "115In", "quadrupole_coupling_size_MHz": 43.9, "highest_NQR_line_MHz": 7.32}}}, "structure": {"cell": {"a": 9.246}, "sites": [["Au", "4a", 0, 0, 0], ["In", "4b", 0.5, 0.5, 0.5], ["In", "24d", 0, 0.25, 0.25]], "relaxed_in": "r²SCAN", "starting_structure": "a calculated one from the Alexandria database"}, "ground_state": {"method": "r²SCAN", "program": "dft", "energy_above_hull_meV_per_atom": 121, "magnetic_order": "none"}, "notes_on_the_results": {"notes": ["At In2, a coarser mesh of k-points changes the gradient by 11%.", "By Löwdin's projections, In2's p orbital along the axis of Vzz holds 0.62 electrons, and the two across it 0.57 each on average. These counts move charge from anions to cations, so they compare only between sites with like neighbours, and to about 0.03 electron. In our tests an imbalance of under 0.2 electron followed the gradient poorly."]}, "run_times": {"this_property": ["r²SCAN single point with electric field gradients, 2 runs (8 atoms): 14 s (1,024 k-points) and 28 s (2,000 k-points) on 4 vCPUs (Intel Xeon).", "r²SCAN single point (8 atoms, 432 k-points): 9 s on 4 vCPUs (Intel Xeon).", "Together these used 3.4 vCPU-minutes."]}}